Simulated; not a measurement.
{"formula": "C11H11AgN2O3S", "space_group": "P-1", "property": "Bader charges", "method": {"name": "r²SCAN+rVV10, with Bader's analysis of the density", "program": "our DFT code", "known_error": "In our tests on over 100 crystals, our DFT code's and VASP's mean charges of an element differed by 0.01 e in the median, and by about 0.3 e at most, in perchlorates, where our DFT code's match a calculation with all the electrons."}, "notes": ["Sites are numbered by element in the order of the structure's list, and are given only where an element's atoms differ by 0.05 e or more.", "A Bader charge is not an oxidation state: in a salt it's usually smaller, and in an alloy it also counts how the atoms share the space.", "Our own script averages the atoms' charges, and gives any maximum of the density on a bond between two like atoms of a non-metal or metalloid to those atoms.", "The remaining notes are on the crystal's structure and ground state.", "r²SCAN+rVV10 puts Cu's and Ag's filled d levels too high, so such a compound's gap is typically 0.6 to 1.1 eV too narrow, and can close."], "values": {"mean_charges_e": {"Ag": 0.64, "C": 0.16, "O": -1.41, "N": -1.29, "H": 0.09, "S": 3.39}, "charges_of_unlike_sites_e": {"C1": -0.05, "C2": -0.03, "C3": -0.02, "C4": -0.01, "C5": -0.2, "C6": 0.53, "C7": -0.04, "C8": 0.54, "C9": -0.03, "C10": 0.57, "C11": 0.54, "H1": 0.03, "H2": 0.07, "H3": 0.0, "H4": 0.09, "H5": 0.14, "H6": 0.07, "H7": 0.15, "H8": 0.07, "H9": 0.15, "H10": 0.07, "H11": 0.14}, "mean_basin_volumes_Å3": {"Ag": 20.7, "C": 10.1, "O": 17.0, "N": 12.5, "H": 6.2, "S": 5.0}}, "structure": {"cell": {"a": 7.074, "b": 7.975, "c": 11.399, "alpha": 82.15, "beta": 75.5, "gamma": 64.84}, "sites": [["Ag", "2i", 0.0227, 0.1187, 0.3788], ["C", "2i", 0.0065, 0.5998, 0.828], ["C", "2i", 0.0292, 0.5128, 0.2388], ["C", "2i", 0.1131, 0.1713, 0.0097], ["C", "2i", 0.1561, 0.2909, 0.0807], ["C", "2i", 0.2306, 0.516, 0.2163], ["C", "2i", 0.2985, 0.9768, 0.7027], ["C", "2i", 0.3565, 0.2962, 0.0591], ["C", "2i", 0.3412, 0.2356, 0.4445], ["C", "2i", 0.3945, 0.407, 0.1268], ["C", "2i", 0.4658, 0.7564, 0.5582], ["C", "2i", 0.4911, 0.9856, 0.6995], ["O", "2i", 0.1319, 0.6861, 0.4155], ["O", "2i", 0.2102, 0.8461, 0.2237], ["O", "2i", 0.4997, 0.5897, 0.2979], ["N", "2i", 0.2857, 0.8653, 0.6302], ["N", "2i", 0.3298, 0.1182, 0.3761], ["H", "2i", 0.0355, 0.7517, 1.0221], ["H", "2i", 0.1003, 0.4025, 0.6921], ["H", "2i", 0.2434, 0.1178, 0.9313], ["H", "2i", 0.1659, 0.5965, 0.8109], ["H", "2i", 0.1505, 0.0622, 0.7614], ["H", "2i", 0.0997, 0.0525, 0.0657], ["H", "2i", 0.1936, 0.3218, 0.5028], ["H", "2i", 0.4845, 0.2148, -0.0125], ["H", "2i", 0.4553, 0.6663, 0.4994], ["H", "2i", 0.4495, 0.5893, 0.8908], ["H", "2i", 0.5036, 0.0794, 0.7547], ["S", "2i", 0.2733, 0.6701, 0.2949]], "relaxed_in": "r²SCAN+rVV10", "starting_structure": "a measured one from the Crystallography Open Database"}, "ground_state": {"method": "r²SCAN+rVV10", "program": "our DFT code", "energy_above_hull_meV_per_atom": 245, "magnetic_order": "none"}, "notes_on_the_results": {"notes": ["The remaining notes are on the crystal's structure and ground state.", "Its volume ends 7% smaller than in the measured structure from which it began. The calculation leaves out thermal and zero-point expansion."]}, "run_times": {"this_property": ["Our DFT code, r²SCAN+rVV10 single point with Bader charges (58 atoms, 80 k-points): 61 s on 16 vCPUs (AMD EPYC)."]}}